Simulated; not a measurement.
{"formula": "Tl2Pb3ThTe6", "space_group": "C2/m", "property": "relaxed structure and formation energy", "method": {"name": "r²SCAN+rVV10", "program": "our DFT code"}, "notes": ["A learned potential took the relaxation's first steps, and DFT finished it. No distortion of lower symmetry was looked for, except any that an order of spins or orbitals brings, so the crystal may be unstable against one.", "The values with spin–orbit coupling rest on a further run, with no atom moved. All the others leave it out. In our tests on ThN and ThTe, the coupling raised the formation energy by 0.01 eV per atom in our DFT code, but by 0.06 and 0.03 in VASP.", "The hull is built from a list of measured and predicted phases of these elements, in the same method. Most of those were relaxed by a learned potential and then loosely by DFT, which in a few left the potential's cell as it was.", "In our tests the cohesive energies of Th to Cm missed by up to 1 eV per atom.", "Without spin–orbit coupling, which lowers free atoms of Tl, Pb, Bi and Po, the cohesive energy is too high.", "A label such as Pb1 counts that element's sites, in the structure's order.", "The formation energy is relative to hcp Tl, fcc Pb, fcc Th and trigonal Te.", "Our list of phases has no other structure of this formula, so none was compared.", "Thorium has no stable isotope, so this crystal is radioactive.", "Without spin–orbit coupling, the gap in r²SCAN+rVV10 of a compound of Pb, Bi or Po can be far wider than the real one, as it is in PbTe and Bi₂Te₃.", "With spin–orbit coupling a gap in r²SCAN+rVV10 is usually too narrow, so it needn't be nearer the real one than the gap without."], "values": {"formation_energy_eV_per_atom": -0.694, "energy_above_hull_meV_per_atom": 13, "cohesive_energy_eV_per_atom": 3.64, "band_gap_eV": 1.32, "gap_is_direct": false, "least_direct_gap_eV": 1.54, "density_g_per_cm3": 7.94, "volume_Å3_per_atom": 35.36, "magnetic_order": "none", "formation_energy_with_spin_orbit_eV_per_atom": -0.627, "band_gap_with_spin_orbit_eV": 0.61, "least_direct_gap_with_spin_orbit_eV": 0.92, "dimensions_of_bonding": 3, "is_polar": false, "nearest_neighbours_Å": {"Th–Te": 3.14, "Pb–Te": 3.16, "Tl–Te": 3.33}, "neighbours": {"Tl": "6 Te (2 at 3.33, 2 at 3.35 and 2 at 3.39 Å) [TlTe₆ octahedron, angles 84 to 93°]", "Pb1": "6 Te (4 at 3.22 and 2 at 3.39 Å) [PbTe₆ octahedron, angles 86 to 94°]", "Pb2": "6 Te (2 at 3.16, 2 at 3.22 and 2 at 3.47 Å) [PbTe₆ octahedron, angles 86 to 93°]", "Th": "6 Te (4 at 3.14 and 2 at 3.18 Å) [ThTe₆ octahedron]", "Te1": "3 Pb (2 at 3.16 and 1 at 3.39 Å), 1 Th at 3.18 Å and 2 Tl at 3.39 Å", "Te2": "1 Th at 3.14 Å, 3 Pb (2 at 3.22 and 1 at 3.47 Å) and 2 Tl at 3.33 and 3.35 Å"}, "lowest_mixture_of_other_formulas": [{"formula": "PbTe", "space_group": "Fm-3m", "share_of_atoms": 0.5, "formation_energy_eV_per_atom": -0.489, "structure_is_from": "the Materials Project"}, {"formula": "Tl2ThTe3", "space_group": "C2/m", "share_of_atoms": 0.5, "formation_energy_eV_per_atom": -0.927, "structure_is_from": "Alexandria"}], "energy_above_that_mixture_meV_per_atom": 13}, "structure": {"cell": {"a": 8.106, "b": 14.019, "c": 7.938, "beta": 109.83}, "sites": [["Tl", "4g", 0, 0.1693, 0], ["Pb", "2c", 0, 0, 0.5], ["Pb", "4h", 0, 0.3378, 0.5], ["Th", "2b", 0, 0.5, 0], ["Te", "4i", 0.2696, 0, 0.2535], ["Te", "8j", 0.2398, 0.3438, 0.249]], "relaxed_in": "r²SCAN+rVV10", "before_relaxation": {"source": "a calculated one from the Alexandria database", "space_group": "C2/m", "cell": {"a": 8.194, "b": 14.211, "c": 8.004, "beta": 109.89}, "sites": [["Tl", "4g", 0, 0.1704, 0], ["Pb", "2c", 0, 0, 0.5], ["Pb", "4h", 0, 0.3393, 0.5], ["Th", "2b", 0, 0.5, 0], ["Te", "4i", 0.271, 0, 0.2523], ["Te", "8j", 0.2383, 0.3456, 0.2485]]}}, "notes_on_the_results": {"notes": ["Through its 6 Te, Tl shares edges with 3 Tl, 6 Pb and 3 Th, and corners with 6 Pb. Through its 6 Te, each Pb shares edges with 4 Tl, 6 Pb and 2 Th, and corners with 4 Tl and 2 Th. Through its 6 Te, Th shares edges with 6 Tl and 6 Pb, and corners with 6 Pb.", "No moments survive from a start with parallel spins.", "The band gap is indirect, from the zone-boundary point k = (0, 1, 0) to Γ. The least direct gap lies at the zone-boundary point k = (0, 1, 0). Here k is in the reciprocal axes of the conventional cell."], "on_the_method": {"known_error": "On compounds with a large volume per atom in our tests, it missed measured formation enthalpies by 0.06 eV per atom and volumes by 1.7% on average. Its competing phases and elements may have used any of our builds. Put on one zero, their energies agreed within 0.13 meV per atom in nine of ten, but about one magnetic run in fifty ended in another state."}}, "run_times": {"relaxation_and_ground_state": ["The learned potential PET-MAD, first guess at the structure, which DFT may not use (12 atoms): 17 s on 4 vCPUs (AMD EPYC).", "Our DFT code, r²SCAN+rVV10 single point, 2 runs (12 atoms): 15 s (20 k-points) and 26 s (3×3×3 k-mesh, spin-polarised) on 4 vCPUs (Intel Xeon).", "Our DFT code, r²SCAN+rVV10 relaxation, 2 runs (12 atoms): 14 s (3×3×3 k-mesh, 7 steps) and 20 s (96 k-points, 2 steps) on 16 vCPUs (Intel Xeon).", "Our DFT code, r²SCAN+rVV10 single point with band energies, 2 runs (12 atoms, 3×3×3 k-mesh): 14 s (bands at 29 k-points) and 18 s (bands at 80 k-points) on 16 vCPUs.", "Our DFT code, r²SCAN+rVV10+SOC single point with band energies, 2 runs (12 atoms, 20 k-points): 13 s (bands at 10 k-points) and 27 s (with a search for the band edges over many further k-points) on 16 vCPUs (Intel Xeon).", "Together these used 32 vCPU-minutes."]}}